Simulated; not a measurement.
{"subject": "Segregation of Cl in place of Si to the coincidence interface of B20 CoSi(001) with O-terminated α-quartz SiO2(0001)", "series": ["Guests in place of Si at the coincidence interface of B20 CoSi(001) with O-terminated α-quartz SiO2(0001), in which the guest changes", "Cl in place of Si at the interfaces of CoSi (B20), in which the other material or the faces that meet changes"], "method": "Plane-wave PAW r²SCAN, at a cutoff of 540 eV, with no spin–orbit coupling, zero-point energy or entropy. The periodic cell has 281 sites and one guest for every 1.54 nm² of the interface, 8.8 Å from its images. Its size is fixed, and its second interface, whose atoms are held, is 11.4 Å away across the CoSi. The learned potential PET-MAD proposed forms at the interface from 100 starts. r²SCAN relaxed 6 of those forms, mostly the likeliest to be lowest. The perfect crystal, in a cell of 128 sites, was searched likewise. Throughout, the perfect crystal included, the guest replaces one Si atom. It may prefer another sort of site, which isn't compared here. A guest beside a vacancy wasn't tried, and a large one may lie lower there. Nor was it tried on the sites of the SiO2 or inside that, where it may lie lower. Relaxations ran to 0.015 eV/Å, looser than the program's default, on 3 k-points with a Gaussian smearing of 0.25 eV. Each energy is a single point on 18 k-points, at a smearing of 0.15 eV, with a search for lower electronic states, extrapolated to no smearing. In those the program solves a few k-points and interpolates to the rest, which isn't its default, and the search's trials take a coarser mesh. The other cells' meshes are about as dense. The other methods are such single points on r²SCAN's lowest structures, scaled to their own volume of CoSi: PBEsol (510 eV, lengths × 1.0007) and RPBE (510 eV, lengths × 1.0174). Neighbours are an element's atoms up to 1.25 times as far as its nearest. A segregation energy is a form's energy less that of the guest's lowest form in the perfect crystal, so a negative one means that the interface binds it. Whether the guest would dissolve or precipitate isn't tested.", "known_errors": "In our tests on 6 cases at interfaces, twice the area moved the lowest segregation energy by 0.04 eV on average (8% of the mean size, and at most 0.11 eV), and the change in the work of separation by 0.07 eV on average (8% of the mean size, and at most 0.18 eV). Harder searches on other potentials found a form over 0.05 eV lower, in the bulk or at the interface, in none of 20 random cases, and on the faces in 4 of 20. None of those tests had a compound wire or SiO2. ", "lab_check": "Too few measurements could be compared to pass or fail our segregation energies at interfaces. Against the only one, a loosely measured enthalpy at Al's interface with Al₂O₃, r²SCAN bound the guest too weakly, by 57% of the measured size.", "clean_interface": {"method": "r²SCAN", "surface_cells_of_wire_and_partner": [8, 7], "angle_between_their_shortest_lattice_vectors_deg": 0.0, "wire_strain_percent": 0, "partner_principal_strains_percent": [2.9, 1.8], "wire_thickness_A": 11.4, "partner_thickness_A": 11.0, "wire_atoms_in_a_full_layer": 32, "wire_atoms_added_at_the_interface": 2, "wires_outer_layers": [{"atoms": 34, "spacing_from_the_partners_first_layer_A": 1.99}], "pairs_across_the_interface": {"Co-O": {"shortest_A": 1.89, "within_2.3_A": {"pairs_per_nm2": 2.6, "mean_A": 2.13}}, "Co-Si": {"shortest_A": 3.05}, "Si-O": {"shortest_A": 1.63, "within_2.12_A": {"pairs_per_nm2": 9.1, "mean_A": 1.69}}, "Si-Si": {"shortest_A": 2.9}}, "work_of_separation_J_m2": 4.88, "parted_face": "The faces keep the interface's own arrangement or number of atoms, so they aren't both perfect.", "work_of_adhesion_against_a_perfect_face_J_m2": 4.32, "work_of_parting_one_layer_within_the_wire_J_m2": 3.19, "bonds_that_the_partners_bare_face_formed_A": {"O-O": [1.45, 1.45, 1.46, 1.61]}, "partner": "Every layer of it has distorted, by 0.24 to 0.76 Å.", "doubts": ["Some of these results are doubtful; see the notes after them."], "found_by": "learned potentials' searches over translations and the number of the wire's formula units, with the lowest forms relaxed in r²SCAN. The orientation and termination were chosen, and the interface was kept sharp.", "antisites": "The clean interface already has Si on a site of the crystal's Co (0.2 Å from the plane) and Co on a site of the crystal's Si (1.7 Å from the plane). Sites here are named by their atoms in the clean cell. So a guest or vacancy in such an atom's place is really on the other sublattice, and its binding includes that antisite's removal, while the other element in its place restores the crystal's order.", "notes_on_the_results": {"doubts": ["It has an electronic state 2.21 eV a cell below the one in which it was relaxed."]}}, "doubts": ["Some of these results are doubtful; see the notes after them."], "in_the_perfect_crystal": [{"form": "in place of Si", "r²SCAN": {"site_without_the_guest": {"neighbours": "7 Co at a mean 2.35 Å and 6 Si at a mean 2.71 Å", "Voronoi_volume_A3": 10.6}, "guest_to_neighbours_A": {"Co": [2.16, 2.16, 2.16, 2.56, 2.56, 2.56, 2.68], "Si": [2.73, 2.73, 2.73, 2.9, 2.9, 2.9]}, "guest_Voronoi_volume_A3": 11.2, "largest_move_of_the_host_A": 0.11, "guest_Bader_charge_e": -0.56, "guest_Hirshfeld_moment_muB": 0.0}, "PBEsol": {"guest_Hirshfeld_moment_muB": 0.0}, "RPBE": {"guest_Hirshfeld_moment_muB": 0.0}}], "at_the_interface": [{"form": "off its site, 0.2 Å from the plane, with one Si site left empty 1.7 Å away", "such_places_per_nm2": 0.65, "r²SCAN": {"site_without_the_guest": {"neighbours": "6 Co at a mean 2.40 Å and 5 Si at a mean 2.90 Å", "Voronoi_volume_A3": 14.6}, "guest_off_that_site_A": 1.69, "guest_to_neighbours_A": {"Co": [2.2, 2.21], "O": [2.8, 2.91, 3.21, 3.29, 3.47, 3.48]}, "guest_Voronoi_volume_A3": 20.5, "largest_move_of_the_host_A": 1.59, "guest_Bader_charge_e": -0.57, "guest_Hirshfeld_moment_muB": 0.03, "segregation_energy_eV": -5.07}, "PBEsol": {"guest_Hirshfeld_moment_muB": 0.04}, "RPBE": {"guest_Hirshfeld_moment_muB": 0.04}}, {"form": "in place of Si, 0.3 Å from the plane (the roomiest site)", "such_places_per_nm2": 0.65, "r²SCAN": {"site_without_the_guest": {"neighbours": "4 Co at a mean 2.31 Å and 3 Si at a mean 2.68 Å", "Voronoi_volume_A3": 15.7}, "guest_off_that_site_A": 1.19, "guest_to_neighbours_A": {"Co": [2.17, 2.42], "O": [2.75, 2.87], "Si": [2.94, 3.07, 3.33, 3.41, 3.53, 3.63]}, "guest_Voronoi_volume_A3": 19.8, "largest_move_of_the_host_A": 0.65, "guest_Bader_charge_e": -0.55, "guest_Hirshfeld_moment_muB": 0.02, "segregation_energy_eV": -4.95}}, {"form": "off its site, on the plane, with one Si site left empty 1.9 Å away", "such_places_per_nm2": 0.65, "r²SCAN": {"site_without_the_guest": {"neighbours": "1 O at a mean 1.87 Å, 5 Co at a mean 2.37 Å and 5 Si at a mean 2.75 Å", "Voronoi_volume_A3": 11.6}, "guest_off_that_site_A": 1.9, "guest_to_neighbours_A": {"Co": [2.2, 2.21], "Si": [2.55, 3.08], "O": [2.91, 3.01, 3.02, 3.04, 3.08, 3.46]}, "guest_Voronoi_volume_A3": 18.9, "largest_move_of_the_host_A": 0.63, "guest_Bader_charge_e": -0.56, "guest_Hirshfeld_moment_muB": 0.01, "segregation_energy_eV": -4.8}}, {"form": "off its site, 0.2 Å from the plane, with one Si site left empty 1.5 Å away", "such_places_per_nm2": 0.65, "r²SCAN": {"site_without_the_guest": {"neighbours": "5 Co at a mean 2.31 Å, 3 Si at a mean 2.58 Å and 2 O at a mean 3.05 Å", "Voronoi_volume_A3": 14.1}, "guest_off_that_site_A": 1.54, "guest_to_neighbours_A": {"Co": [2.31, 2.37], "Si": [2.32], "O": [2.89, 2.94, 3.01, 3.04, 3.34]}, "guest_Voronoi_volume_A3": 18.4, "largest_move_of_the_host_A": 0.62, "guest_Bader_charge_e": -0.63, "guest_Hirshfeld_moment_muB": 0.03, "segregation_energy_eV": -4.78}}, {"form": "off its site, on the plane, with one Si site left empty 1.6 Å away", "such_places_per_nm2": 0.65, "r²SCAN": {"site_without_the_guest": {"neighbours": "5 Co at a mean 2.32 Å, 1 O at a mean 2.46 Å and 3 Si at a mean 2.62 Å", "Voronoi_volume_A3": 13.6}, "guest_off_that_site_A": 1.55, "guest_to_neighbours_A": {"Co": [2.15, 2.29], "O": [2.71, 2.81, 3.22, 3.28]}, "guest_Voronoi_volume_A3": 20.1, "largest_move_of_the_host_A": 0.5, "guest_Bader_charge_e": -0.5, "guest_Hirshfeld_moment_muB": 0.02, "segregation_energy_eV": -4.63}}, {"form": "off its site, 0.3 Å from the plane, with one Si site left empty 1.7 Å away", "such_places_per_nm2": 0.65, "r²SCAN": {"site_without_the_guest": {"neighbours": "5 Co at a mean 2.38 Å and 5 Si at a mean 2.67 Å", "Voronoi_volume_A3": 14.5}, "guest_off_that_site_A": 1.68, "guest_to_neighbours_A": {"Si": [2.16], "Co": [2.35, 2.92], "O": [2.85, 2.91, 3.1, 3.19, 3.32]}, "guest_Voronoi_volume_A3": 19.9, "largest_move_of_the_host_A": 0.47, "guest_Bader_charge_e": -0.72, "guest_Hirshfeld_moment_muB": 0.03, "segregation_energy_eV": -4.54}}], "lowest_form": {"segregation_energy_eV": {"r²SCAN": -5.07, "PBEsol": -4.15, "RPBE": -4.36}, "agreement": "The methods agree on the sign. In r²SCAN, PBEsol and RPBE the interface binds the guest. They span 0.92 eV, or 18% of the largest."}, "cohesion": {"method": "The cell is parted between its two materials by 13 Å of vacuum, with a dipole correction, and relaxed. The change in the work of separation is the guest's energy on the faces less that in its lowest form at the interface (Rice and Wang's measure), so a positive one strengthens it and a negative one embrittles it. This is ideal brittle parting, with no plasticity, and it matters only as far as the guest gathers there. r²SCAN relaxed 6 of the potential's forms on the faces. The two materials stay joined at the cell's second interface.", "lab_check": "This sort missed its lab check, of the sign of a guest's effect on adhesion. With the guest in the lowest form that counted on either face, r²SCAN (in some cases r²SCAN+rVV10) had the right sign in 12 of 13 cases where it lowers a measured adhesion, and in 6 of 11 where it raises one (3 of 11 before we found values on oxides' faces unsound, and stopped counting them). With the guest kept on the wire's face those were 9 of 13 and 9 of 11. Most of the measurements are loose, and a bare face can be far more reactive than a real one.", "doubts": ["The bare oxygen-rich face is far more reactive than a real one, and the lowest way of pairing its oxygens wasn't searched for.", "Some of these results are doubtful; see the notes after them."], "with_the_guest_on_the_face_of_the_wire": {"form": "in place of Si, in the outermost plane of the face of CoSi", "r²SCAN": {"site_without_the_guest": {"neighbours": "3 Co at a mean 2.38 Å and 1 Si at a mean 2.42 Å"}, "guest_off_that_site_A": 1.37, "guest_to_neighbours_A": {"Co": [2.22, 2.3, 2.59]}, "largest_move_of_the_host_A": 0.46, "guest_Bader_charge_e": -0.56, "guest_Hirshfeld_moment_muB": 0.07, "change_in_work_function_eV": -0.03, "segregation_energy_eV": -6.8}, "PBEsol": {"guest_Hirshfeld_moment_muB": 0.07}, "RPBE": {"guest_Hirshfeld_moment_muB": 0.08}, "change_in_work_of_separation_eV_per_guest": {"r²SCAN": -1.72, "PBEsol": -1.72, "RPBE": -1.71}, "at_this_coverage": {"r²SCAN": {"J_m2": -0.18, "percent_of_the_clean_work": -3.7}}, "agreement": "The methods agree on the sign. In r²SCAN, PBEsol and RPBE it lowers the work of this parting, which may not be the easiest. They span 0.01 eV, or 1% of the largest."}, "with_the_guest_on_the_face_of_the_other_material": "No value is given. That parting may be the easier one.", "notes_on_the_results": {"doubts": ["A form on the faces that relaxed about 0.6 eV lower isn't counted, since in it the guest and another defect lie apart.", "In r²SCAN, PBEsol and RPBE, on the faces, the cell without the guest is magnetic, and the guest can change its moments.", "The clean CoSi parts more easily within itself, so this isn't where the joint would break, and its own atoms may also gain by staying on the other face.", "So its faces are metastable, and the value of a guest that disturbs them is unsure by up to about 1.7 eV."]}}, "structure": {"about": "The lowest form at the interface, relaxed in r²SCAN, in Å, from the guest outwards. The interface is normal to z.", "cell": [[8.764, 0.0, 0.0], [-4.382, 17.529, 0.0], [0.449, 0.479, 22.386]], "atoms": "Cl 0.00 0.00 0.00; Co 1.75 1.04 -0.81; Co 0.63 -1.37 -1.61; O -1.90 -1.79 1.00; O -0.99 0.19 2.73; O 2.91 0.76 1.11; Si -2.20 -0.75 2.21; O 2.14 -2.24 1.09; Si -2.43 -2.23 -0.48; Si 2.48 -2.23 -0.55; Si 0.66 3.32 0.43; O -1.09 3.17 0.87; Si 1.87 -0.11 -2.92; O 1.24 2.69 1.82; Co 0.45 3.06 -1.74; Si -1.70 3.16 -0.87; Si 2.34 1.64 2.38; O 1.60 0.61 3.35; Si 0.41 -3.58 -1.20; O -3.42 0.20 1.68; Si -2.63 -0.08 -2.77; Co -0.55 -0.19 -3.81; Si 0.12 0.25 3.92; Co -1.76 2.04 -2.92; Co -1.85 -2.29 -2.69; Si 0.35 1.99 -3.74; Si 2.86 3.05 -1.01; Si 0.32 -2.31 -3.63; Si 4.32 0.21 0.41; Co 2.61 2.06 -3.03; Co 2.64 -2.46 -2.88; O -2.64 -1.63 3.48; O 0.18 -1.21 4.57; Co -4.35 1.05 -1.61; Si 2.61 -3.32 2.21; Co -1.67 -4.34 -1.14; Co 4.46 -1.22 -1.35; Si -1.96 4.20 1.95; O -2.70 3.22 3.01; O -0.24 1.39 5.01; Co -3.79 3.19 -1.72; O 3.51 2.47 3.08; O 1.52 -3.98 3.17; Co 2.54 -4.54 -1.08; Co 1.73 5.00 -0.70; Si -0.43 5.17 -1.50; O 3.68 -2.53 3.11; Co 1.69 0.72 -5.12; Co 3.93 -0.22 -3.86; Si 1.78 4.27 -3.03; Si -1.84 -1.49 -5.06; O -1.00 -4.54 3.19; O 3.21 -4.57 1.33; Co -0.47 4.22 -3.89; O -0.80 5.04 2.70; O -3.10 -4.56 1.71; Si 1.68 -4.61 -3.11; Co -2.69 0.76 -5.09; Si -3.97 2.08 -3.76; Co -0.57 -4.51 -3.72; Si 2.53 -1.49 -5.10; Si -2.57 4.36 -3.07; O -2.90 5.07 1.04; Co -2.58 5.35 -0.81; Co 4.68 -3.47 -1.42; Si -0.44 0.69 -5.95; O -3.55 1.42 4.74; O 0.52 3.92 4.66; Co 0.32 -5.90 -1.61; Si 0.34 -4.63 4.06; Si -2.79 -4.62 -3.00; Si -1.80 2.89 -5.17; Co 0.41 -1.44 -6.02; Si 0.05 -2.21 5.83; Si -3.93 2.78 3.96; Si -2.02 -5.51 2.45; Si 0.11 2.79 5.74; Si 4.78 -2.31 -3.60; Co 1.64 -3.60 -5.09; Si 2.55 2.88 -5.18; Si 0.34 5.27 3.81; O 0.10 -3.76 5.38; Si 4.61 -4.70 0.46; Si -1.58 -6.42 -0.27; O 1.74 5.61 3.06; O -1.26 -6.40 1.34; Si 4.80 -2.19 4.20; Co 0.43 2.92 -6.07; O 4.25 -1.03 5.20; Co -2.73 -3.60 -5.07; O 2.75 6.33 0.64; Si -0.48 -3.68 -5.91; O -1.35 -2.00 6.59; Co 3.88 -4.56 -3.84; O 1.36 -1.97 6.73; Si 2.10 -6.82 -0.58; Si -4.09 0.39 5.87; Si 3.93 0.71 -5.97; Si -4.73 5.17 -1.61; Co -1.74 6.44 -3.02; Co -3.93 -1.41 -6.01; O 1.37 2.68 6.74; O -1.23 3.21 6.54; Co 0.47 7.24 -1.59; O 1.79 -7.18 1.01; O 3.38 1.02 6.58; Co 1.69 5.13 -5.17; Si 0.40 6.42 -3.80; Co 2.61 6.39 -2.91; O -2.89 0.15 6.92; Si 2.32 6.82 2.16; Co -4.85 4.23 -3.91; Si 1.72 -0.11 -7.38; Co -1.79 -6.77 -2.94; O 0.64 -6.15 4.52; O -4.25 3.98 4.99; Si 0.33 -6.71 -3.77; Si -1.80 7.44 -0.92; Co 2.52 -6.69 -2.94; Co -1.73 2.00 -7.30; Co -2.68 5.13 -5.20; Co -1.76 -2.36 -7.23; Co -3.93 2.91 -6.09; Si -2.63 -0.12 -7.37; Si -0.44 5.06 -6.02; Co 5.00 -5.99 -1.26; Si -1.91 -0.91 7.65; Si 3.92 -3.67 -5.92; Si -1.82 -5.86 -5.11; O 5.20 -3.55 4.96; Co 2.63 2.00 -7.32; Co 2.63 -2.36 -7.23; O -0.08 6.50 4.78; O -0.61 -0.15 8.18; Si 2.47 1.88 7.60; O 1.17 7.91 1.89; Si 2.54 -5.88 -5.15; Co -0.50 -0.16 -8.24; Si -0.45 -8.13 -1.50; Si 0.35 8.30 0.51; O 3.23 -3.94 6.62; Co 0.39 -5.82 -6.01; O -1.14 8.23 1.26; Si 2.41 -2.89 7.54; Si 0.34 -2.30 -8.16; Si -4.00 6.45 -3.85; Si 0.39 2.08 -8.25; Co -3.92 7.36 -1.78; O 3.55 -7.23 2.95; O -3.50 6.51 4.58; Si 1.74 4.25 -7.40; Si 1.71 -4.51 -7.30; Si 2.50 -8.12 2.11; Si -3.97 5.42 5.69; Si 4.55 -4.61 5.98; O 1.75 0.92 8.64; Si -1.84 4.26 7.60; O 4.11 -5.97 5.20; Si -2.64 4.24 -7.42; Si 4.71 -6.76 -3.55; Si -2.66 -4.51 -7.33; O 3.43 -1.81 8.17; Co 3.87 -0.14 -8.19; O -2.81 5.29 6.80; Co 3.78 -8.11 -1.46; Si -1.84 7.29 -5.21; Si 0.19 -7.19 5.68; Si -4.83 5.06 -6.03; Co -0.50 4.21 -8.23; Si 1.70 8.59 -2.99; O -1.16 -6.69 6.41; Co -0.55 -4.54 -8.15; Si 0.47 0.19 9.34; Si -4.00 -2.31 -8.15; O -2.77 -1.66 8.79; Si 4.65 -7.04 4.11; Co -0.48 8.54 -3.89; Si -4.04 2.06 -8.26; O 1.58 -3.81 8.57; Si -6.03 7.32 -0.78; O 3.43 2.93 8.38; Si -2.55 8.70 -2.93; O 6.03 -6.50 3.50; Co 0.42 7.34 -6.08; O -5.21 7.52 2.87; O -2.87 8.65 3.11; Co 4.81 -5.83 -6.00; Si 0.17 7.81 5.69; Co 1.68 -8.02 -5.12; Si -4.03 7.88 3.90; O -2.76 3.46 8.67; O -0.64 5.06 8.31; Co 1.75 0.72 -9.57; O -0.78 -5.06 8.38; Co -2.65 0.75 -9.44; Si -1.90 -5.92 7.62; Co -1.74 6.40 -7.33; Si -1.80 -1.51 -9.67; Si 2.56 -1.57 -9.51; O -0.17 -8.64 5.05; Si -0.45 -8.07 -5.97; Co 3.86 -4.52 -8.10; Co -1.79 -6.75 -7.24; O 1.41 -7.35 6.73; Co 1.69 -3.64 -9.36; O 1.35 7.54 6.74; O -5.35 5.92 6.38; Co 6.07 -8.20 -0.90; Co 2.62 -6.77 -7.28; Si -1.81 2.89 -9.70; Co -3.98 7.31 -6.07; O 1.01 -1.04 10.20; Si 2.53 2.88 -9.60; O 5.68 -4.97 7.08; Si 2.53 6.72 7.46; O -0.35 1.24 10.29; Si 0.36 -4.47 9.35; Co -2.66 -3.63 -9.39; O 1.90 5.69 8.52; Co 0.41 -1.40 -10.34; Co -4.90 4.20 -8.24; Si 0.38 6.46 -8.25; O -1.20 8.20 6.45; Si 4.48 -1.69 9.38; Si -0.43 0.87 -10.50; Si 0.34 -6.72 -8.18; Co -4.93 8.58 -3.86; Si 0.63 5.12 9.34; Si 3.91 -8.08 -5.98; Si -4.17 3.29 9.41; O 0.95 3.77 10.10; Co 0.40 3.09 -10.40; Si -6.21 7.26 -5.18; O -0.35 -3.43 10.34; O 4.98 -8.46 4.79; Co 1.77 5.20 -9.51; Co -3.98 -1.39 -10.18; Si -0.47 -3.57 -10.45; O 4.30 -0.32 10.26; Co -2.72 5.12 -9.51; Si -4.04 6.44 -8.21; Co 6.02 -7.99 -5.09; Si 2.57 -5.79 -9.51; Si -1.81 -5.93 -9.62; Si 2.46 -8.33 7.49; Co -6.14 6.39 -7.32; Si 3.65 0.39 -10.90; O -3.98 2.14 10.59; O 4.23 -2.99 10.30; Co -3.99 3.03 -10.40; Si 4.73 -6.68 -8.16; Si -0.53 5.15 -10.37; Co 0.41 -5.70 -10.15; O 3.56 -7.41 8.25; Si 1.71 -8.89 -7.42; Si 3.98 -3.58 -10.44; O 1.05 -5.69 10.23; Co -0.54 8.57 -8.29; Co -0.51 -8.90 -8.17; O -4.44 4.58 10.38; Si -1.82 7.26 -9.63; O 0.19 6.28 10.47; O -2.72 8.29 8.55; O -5.31 7.79 8.25; Co 1.78 -7.96 -9.59; Co 4.77 -5.71 -10.22; O 6.15 -7.00 8.60; Si 4.74 -7.19 9.34; O -0.09 -7.95 10.01; Co 0.43 7.28 -10.57; O 4.42 -6.06 10.46; Si -4.83 5.31 -10.76; Si -4.15 8.15 9.29; Si 6.11 -8.89 -7.37; O -3.99 7.02 10.45; Si 0.79 -7.13 11.13; Co -3.96 7.49 -10.23; Si -6.20 7.34 -9.60; Si 3.87 -7.79 -10.54; Co 5.97 -8.04 -9.42; O 4.71 -8.40 10.49"}, "notes_on_the_results": {"doubts": ["r²SCAN gives CoSi moments here that are probably that functional's error, and which have moved its values at such interfaces by up to about 30%. So the other methods are the better guide.", "In r²SCAN, PBEsol and RPBE, at the interface, the cell without the guest is magnetic, which may be an artefact."]}, "run_times": ["relaxations with the learned potential PET-MAD, which propose the guest's sites, 3 runs (128 to 281 atoms): 52 to 2,951 s each on 16 vCPUs (AMD EPYC).", "r²SCAN relaxation, 2 runs (128 atoms): 108 to 240 s each on 8 vCPUs (AMD EPYC).", "r²SCAN single point, with a search for lower electronic states, in the DFT code, 20 runs (128 to 281 atoms): 33 to 675 s each on one H200.", "r²SCAN single point, with a search for lower electronic states, in the DFT code (128 atoms): 1,720 s on 16 vCPUs (Intel Xeon).", "PBEsol stresses of the perfect crystal, for its lattice, in the DFT code (8 atoms): 11 s on 16 vCPUs (AMD EPYC).", "PBEsol single point, with a search for lower electronic states, in the DFT code (128 atoms): 335 s on 16 vCPUs (AMD EPYC).", "PBEsol single point, with a search for lower electronic states, in the DFT code, 6 runs (128 to 281 atoms): 22 to 108 s each on one H200.", "RPBE stresses of the perfect crystal, for its lattice, in the DFT code (8 atoms): 11 s on 16 vCPUs (AMD EPYC).", "RPBE single point, with a search for lower electronic states, in the DFT code (128 atoms): 308 s on 16 vCPUs (AMD EPYC).", "RPBE single point, with a search for lower electronic states, in the DFT code (128 atoms): 27 s on one H100.", "r²SCAN relaxation, 14 runs (281 atoms): 20 to 212 s each on one H200.", "r²SCAN relaxation, 12 runs (281 atoms): 484 to 10,114 s each on 16 vCPUs (AMD EPYC, Intel Xeon).", "r²SCAN relaxation, in which at least one calculation stopped for want of memory: 3,009 s on 16 vCPUs (AMD EPYC).", "PBEsol single point, with a search for lower electronic states, in the DFT code (281 atoms): 80 s on one H100.", "RPBE single point, with a search for lower electronic states, in the DFT code, 6 runs (281 atoms): 32 to 128 s each on one H200.", "r²SCAN relaxation, 2 runs (281 atoms): 146 to 167 s each on one H100."]}